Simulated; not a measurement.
{"formula": "Cd2MnBr6", "space_group": "P-31m", "property": "refractive index and optical absorption", "method": {"name": "r²SCAN+U+rVV10 by independent particles, moved to HSE06's gap, without excitons, local fields, phonons or spin–orbit coupling", "program": "dft", "known_error": "We have no test on magnets, and in our tests on 54 other crystals with direct gaps over 1.2 eV, it missed the refractive index measured below the gap by 3% on average."}, "notes": ["In a magnet one shift for all transitions is crude, and those within an ion's own shell, which colour many such crystals, are missing. Local fields would lower the index and the absorption most for light polarised perpendicular to its layers. In our tests on four layered semiconductors, that index less the one within the layers was 0.2 to 0.6 too high, so a large birefringence may be half the real one, and a small one many times too small or of the wrong sign.", "The onsets share the error of HSE06's gap. We have no test on such magnets, and in our tests on 44 magnetic insulators of 3d metals HSE06 missed the measured gap by 0.7 eV on average.", "The remaining notes are on the crystal's structure and ground state.", "In our tests on five chlorides and bromides, the gap in r²SCAN with a U was up to 1.5 eV too narrow.", "r²SCAN+U+rVV10 can choose the wrong magnetic order, or give one to a crystal that really has none."], "values": {"refractive_index_at_long_wavelengths": 1.98, "electronic_permittivity": 3.93, "refractive_index_at_589_nm": 2.03, "refractive_index_at_589_nm_by_polarisation": {"across c": 2.05, "along c": 2.01}, "birefringence_at_long_wavelengths": 0.038, "birefringence_at_589_nm": 0.042, "abbe_number": 27, "onset_of_direct_absorption_at_1_per_μm_eV": 4.43, "onset_above_band_gap_eV": 0.58, "onset_of_direct_absorption_at_10_per_μm_eV": 5.01, "direct_absorption_at_589_nm_per_μm": 0, "efficiency_of_an_ideal_solar_cell_0.5_μm_thick_by_direct_absorption_percent": 0.0}, "structure": {"cell": {"a": 6.827, "c": 6.275}, "sites": [["Cd", "2c", "1/3", "2/3", 0], ["Mn", "1a", 0, 0, 0], ["Br", "6k", 0.3251, 0, 0.2471]], "relaxed_in": "r²SCAN+U+rVV10 (U = 1.7 eV on Mn)", "starting_structure": "a calculated one, made by putting other elements into a structure from the Materials Project or the Crystallography Open Database and relaxing it with the learned potential PET-OMat"}, "ground_state": {"method": "r²SCAN+U+rVV10", "program": "dft", "energy_above_hull_meV_per_atom": 3, "magnetic_order": "antiferromagnetic"}, "notes_on_the_results": {"notes": ["Every transition is moved up by 0.65 eV, which makes the least direct gap 3.92 eV, as in HSE06. The band gap in HSE06 is 3.85 eV, and without phonons nothing is absorbed between the two.", "The transition across r²SCAN+U+rVV10's least direct gap is forbidden or nearly so: its Kane energy 2|p|²/m is under 0.01 eV. The first transition at that point whose mean Kane energy is 1 eV or more lies 0.46 eV higher.", "Direct absorption that is under 1 per μm, but can still matter in a thick piece, begins at the least direct gap of 3.92 eV.", "Some polarisation reaches 1 per μm at 4.38 eV, and at 4.61 eV all of them do, a spread of 0.22 eV. By axis, it is first reached at 4.60 eV across c and 4.38 eV along c.", "Up to 11 eV, the mean ε₂, smoothed by 0.1 eV, has peaks of 4.6 at 6.5 eV, 6.5 at 7.7 eV and 4.7 at 9.6 eV."]}, "run_times": {"this_property": ["HSE06 single point with band energies (18 atoms, 12 k-points, bands at 8 k-points, spin-polarised): 1.9 min on 16 vCPUs (Intel Xeon).", "r²SCAN+U+rVV10 single point with independent-particle optics (18 atoms, 96 k-points, 197 bands, k·p interpolation between the k-points, spin-polarised): 94 s on 16 vCPUs (AMD EPYC).", "r²SCAN+U+rVV10 single point with independent-particle optics (18 atoms, 96 k-points, 1 k-point for the optics, 49 empty bands, spin-polarised): 56 s on 16 vCPUs (Intel Xeon).", "Together these used 70 vCPU-minutes."]}}